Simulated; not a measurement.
{"formula": "Li3CrV4O8", "space_group": "C2/m", "property": "refractive index and optical absorption", "method": {"name": "r²SCAN+U by independent particles, moved to HSE06's gap, without excitons, local fields, phonons or spin–orbit coupling", "program": "dft", "known_error": "We have no test on magnets, and in our tests on 54 other crystals with direct gaps over 1.2 eV, it missed the refractive index measured below the gap by 3% on average."}, "notes": ["Those differ slightly, which adds to the error of any difference between the runs, and can by itself fail a check.", "HSE06 can hold up moments and open a false gap in a compound that is really a metal, as many with one d electron or a mixed valence are.", "The onsets share the error of HSE06's gap. In our tests on 44 magnetic insulators of 3d metals, HSE06 missed the measured gap, mostly an edge of absorption, by 0.7 eV on average, and was usually too wide.", "Coordinates of k are in the reciprocal axes of the conventional cell.", "The remaining notes are on the crystal's structure and ground state.", "In our tests on oxides, the gap in r²SCAN with a U missed measured ones by 0.5 eV on average, and was about as often too wide as too narrow.", "r²SCAN+U can choose the wrong magnetic order, or give one to a crystal that really has none."], "caution": "Some of these results are doubtful; see the notes after them.", "structure": {"cell": {"a": 10.193, "b": 5.965, "c": 5.911, "beta": 125.5}, "sites": [["Li", "2a", 0, 0, 0], ["Li", "4f", 0.25, 0.25, 0.5], ["Cr", "2d", 0, 0.5, 0.5], ["V", "2b", 0, 0.5, 0], ["V", "2c", 0, 0, 0.5], ["V", "4e", 0.25, 0.25, 0], ["O", "4i", 0.25, 0, 0.7617], ["O", "4i", 0.259, 0, 0.2527], ["O", "8j", 0.0043, 0.2594, 0.7439]], "relaxed_in": "r²SCAN+U (U = 1 eV on Cr and 1 eV on V)", "starting_structure": "a calculated one from the Materials Project"}, "values": {"refractive_index_at_long_wavelengths": 3.03, "electronic_permittivity": 9.68, "refractive_index_at_589_nm": 1.43, "refractive_index_at_589_nm_by_polarisation": {"at 48° from a": 0.3, "at 3° from c": 1.66, "at 37° from b": 2.33}, "birefringence_at_long_wavelengths": 1.739, "birefringence_at_589_nm": 2.036, "abbe_number": null, "onset_of_direct_absorption_at_1_per_μm_eV": 0.96, "onset_above_band_gap_eV": 0.14, "onset_of_direct_absorption_at_10_per_μm_eV": 1.03, "direct_absorption_at_589_nm_per_μm": 9.6, "efficiency_of_an_ideal_solar_cell_0.5_μm_thick_by_direct_absorption_percent": 23.6}, "ground_state": {"method": "r²SCAN+U", "program": "dft", "energy_above_hull_meV_per_atom": 10, "magnetic_order": "ferrimagnetic"}, "notes_on_the_results": {"notes": ["Every transition is moved up by 0.70 eV, which makes the least direct gap 0.96 eV, as in HSE06. The band gap in HSE06 is 0.82 eV, and without phonons nothing is absorbed between the two.", "The transition across r²SCAN+U's least direct gap, at the zone-boundary point k = (0, 0, 0.5), is weak: its Kane energy 2|p|²/m is 0.58 eV, as a mean over polarisations. No transition at that point up to 3.0 eV higher has a mean Kane energy of 1 eV. But absorption is strong just above that gap, so the transition across the least direct gap doesn't describe the edge.", "Some polarisation reaches 1 per μm at 0.96 eV, and at 1.61 eV all of them do, a spread of 0.65 eV. The first polarisation lies at 60° from c and the last at 34° from b, 90° apart.", "Up to 8 eV, the mean ε₂, smoothed by 0.1 eV, has peaks of 21 at 1.2 eV, 2.4 at 3.5 eV and 2.0 at 5.1 eV.", "Light of 589 nm lies above the direct gap, so the index there is the real part of a complex one, which we haven't tested and which can change fast with the wavelength. The mean index rises by 0.5695 from 656 to 486 nm, for an Abbe number of 0.8, which doesn't count, since the crystal absorbs at or near those wavelengths.", "The mean indices, the absorption, its onsets and the efficiency are from n and k averaged over the three principal polarisations, whose permittivities are the eigenvalues of the complex tensor. The electronic permittivity is the mean of those eigenvalues in the static limit, and so needn't be the mean index squared. At 589 nm the three polarisations have indices of 0.30, 1.66 and 2.33, and coefficients 4πk/λ of 26, 1.6 and 0.97 per μm. The onsets that are given for single polarisations are for linear ones, which needn't be these. Where the polarisations differ much, a real film or powder can be far from their mean, depending on its grains' size and orientation. For the first polarisation, ε₁ is negative, and a flat face would reflect 63% of the light, so the coefficient says how fast light dies away inside the crystal, and not how much of a beam is absorbed. Strong transitions at lower photon energies push at least one polarisation's ε₁ near or below zero there. Local fields and those transitions' lifetimes would move and weaken that resonance, so the values at this wavelength are only rough.", "Sunlight (AM1.5G) offers 53.1 mA/cm² above the band gap of 0.82 eV, of which a film 500 nm thick on a mirror, with no reflection at its front, absorbs 47.9 by direct transitions. With only the radiative loss of a perfect absorber with that gap, a film's efficiency would be 23.6%. That is as uncertain as the absorption near the edge.", "The shift exceeds the gap that it corrects, so the strength of the absorption near the edge is uncertain. Where that absorption is strong, the index is uncertain too, even at long wavelengths. In a magnet one shift for all transitions is crude, and those within an ion's own shell, which colour many such crystals, are missing. Its magnetic order, with its orbitals, has less symmetry than the given structure, and so adds to any difference between polarisations. Domains, or warmth, would average that part out.", "The remaining notes are on the crystal's structure and ground state.", "In its magnetic order, a distortion strains the crystal by up to 0.9% and shifts atoms by up to 0.01 Å, which is averaged out in the structure that is given."]}, "run_times": {"this_property": ["HSE06 single point with band energies, 2 runs (16 atoms, 48 k-points, spin-polarised): 40 s (bands at 6 k-points) and 2.0 min (bands at 7 k-points) on 16 vCPUs.", "PBEsol+U single point, 2 runs (16 atoms, 3×3×3 k-mesh, spin-polarised): 8 s each on 4 vCPUs (AMD EPYC).", "PBEsol+U search for the lowest filling of the orbitals (16 atoms, 3×3×3 k-mesh, spin-polarised, light settings): 51 s on 4 vCPUs (Intel Xeon 6975P-C).", "HSE06 single point with band energies (16 atoms, 48 k-points, bands at 6 k-points, spin-polarised): 3.1 min on 16 vCPUs (AMD EPYC).", "r²SCAN+U single point with independent-particle optics (16 atoms, 7×7×7 k-mesh, 126 bands, k·p interpolation between the k-points, spin-polarised): 2.0 min on 16 vCPUs (Intel Xeon).", "r²SCAN+U single point with independent-particle optics (16 atoms, 7×7×7 k-mesh, 1 k-point for the optics, 44 empty bands, spin-polarised): 78 s on 16 vCPUs (Intel Xeon).", "Together these used 2.5 vCPU-hours."]}}